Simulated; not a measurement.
{"formula": "MgPt5P", "space_group": "P4/mmm", "property": "surface energy and work function", "of": {"face": "(1 0 0)", "termination": "half a plane of MgPt2, with Pt3P at 1.96 Å beneath it as cut"}, "method": {"name": "r²SCAN on a slab", "program": "dft", "known_error": "In our r²SCAN tests, work functions were 0.2 eV too low on average and up to 0.7 (37 faces of 16 crystals), and five elements' mean surface energies within 21% of measurement; compounds' are untested."}, "notes": ["The surface stress is rough: in our test on one face of a metal, it went from 0.8 to 1.9 N/m with the mesh and the thickness.", "The cut leaves half of one plane on each side, and a face that ends in a whole plane can have very different values.", "The cut breaks 22.1 Mg–Pt (2.76 to 2.82 Å), 22.1 Pt–Pt (2.76 to 2.82 Å) and 7.4 Pt–P (2.43 Å) bonds per nm², for the two new faces together.", "The slab is bare and stoichiometric. A learned potential (PET-OMat) chose its cut and starting positions, from which r²SCAN relaxed it. A reconstruction may have been missed, and no other thickness was tried.", "The values leave out spin–orbit coupling."], "structure": {"cell": {"a": 3.909, "c": 6.96}, "sites": [["Mg", "1a", 0, 0, 0], ["Pt", "1c", 0.5, 0.5, 0], ["Pt", "4i", 0, 0.5, 0.2921], ["P", "1d", 0.5, 0.5, 0.5]], "relaxed_in": "r²SCAN", "starting_structure": "a calculated one from the Materials Project", "slab": {"atoms": 56, "thickness_A": 15.6, "surface_cell": {"a": 6.96, "b": 7.82, "gamma": 90.0}}}, "values": {"surface_energy_J_per_m2": 2.13, "work_function_eV": 4.41, "tensile_surface_stress_averaged_over_directions_N_per_m": 1.3, "outer_atoms_move_out_from_slab_middle_A": {"Mg": -0.2, "Pt": -0.17}}, "ground_state": {"method": "r²SCAN", "program": "dft", "energy_above_hull_meV_per_atom": 0, "magnetic_order": "none"}, "notes_on_the_results": {"notes": ["Another cut of this face gives 2.01 J/m², as the mean of its two sides."]}, "run_times": {"this_property": ["The learned potential PET-OMat, first guess at the structure, which DFT may not use (7 atoms): 8 s on 4 vCPUs (Intel Xeon).", "The learned potential PET-OMat, screening and relaxations of candidate slabs, 3 runs (at most 112 atoms): from 34 s (1 face) to 2.2 min (13 faces) on 16 vCPUs, summing to 3.5 min.", "r²SCAN relaxation in a fixed cell, 5 runs (cell with vacuum): from 19 s (28 atoms, 49 k-points, 5 steps) to 2.9 min (56 atoms, 30 k-points, 6 steps) on 16 vCPUs (AMD EPYC), summing to 6.1 min.", "r²SCAN single point, 8 runs: from 16 s (14 atoms, 10×10×10 k-mesh) to 2.4 min (56 atoms, 56 k-points, cell with vacuum) on 16 vCPUs (AMD EPYC), summing to 7.4 min.", "r²SCAN single point, 2 runs (7 atoms): 40 s (1,904 k-points) and 55 s (1,960 k-points) on 4 vCPUs (AMD EPYC).", "Together these used 4.6 vCPU-hours.", "These runs were for 5 cuts of its faces together."]}}